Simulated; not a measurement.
{"formula": "Co2Ir", "space_group": "C2/m", "property": "electric field gradients and quadrupole couplings", "method": {"name": "r²SCAN", "program": "dft", "known_error": "These runs use the DFT code's usual PAW data, as the ground state did."}, "notes": ["The gradients are for atoms at rest. Vzz is the tensor's principal value of largest size. A coupling is the size of eQVzz/h, for the isotope's tabulated quadrupole moment Q (Stone, IAEA, INDC(NDS)-0833, 2021). A site's number counts its element's sites in the structure's order.", "Spin–orbit coupling is left out, which can move the gradients at and beside Ir. In our tests it moved some heavy elements' by next to nothing, and Bi's in Bi₂Se₃ by over half.", "The gradients are those of the magnetic state, whose order, uneven filling of the orbitals or slight distortion can give a site a gradient or an asymmetry that the structure's symmetry forbids. Where it makes a site's atoms differ, the largest is given. An NQR line leaves out the hyperfine field of that order, which would split it.", "The remaining notes are on the crystal's structure and ground state.", "r²SCAN puts the magnetic metals Cr, Fe and Co too low in energy beside many of their compounds, so one that has been made can seem unstable, most of all where that element is among its competing phases.", "The magnetic orders were compared without spin–orbit coupling, which is strong on Ir, and can change which is lowest.", "r²SCAN can give a metal moments that are too large, or that the real one lacks, and can choose the wrong order."], "caution": "Some of these results are doubtful; see the notes after them.", "values": {"sites": {"Co1": {"Vzz_1e21_V_per_m2": -0.46, "asymmetry": 0.84, "isotope": "59Co", "quadrupole_coupling_size_MHz": 4.68, "highest_NQR_line_MHz": 0.927}, "Co2": {"Vzz_1e21_V_per_m2": 1.59, "asymmetry": 0.84, "isotope": "59Co", "quadrupole_coupling_size_MHz": 16.1, "highest_NQR_line_MHz": 3.2}, "Co3": {"Vzz_1e21_V_per_m2": 0.68, "asymmetry": 0.2, "isotope": "59Co", "quadrupole_coupling_size_MHz": 6.89, "highest_NQR_line_MHz": 1.47}, "Ir": {"Vzz_1e21_V_per_m2": 3.44, "asymmetry": 0.8, "Vzz_axis": "at 48° to its shortest bond (to Co)", "isotope": "191Ir", "quadrupole_coupling_size_MHz": 67.9, "highest_NQR_line_MHz": 37.4}}}, "structure": {"cell": {"a": 8.138, "b": 3.68, "c": 5.185, "beta": 107.5}, "sites": [["Co", "2a", 0, 0, 0], ["Co", "2c", 0, 0, 0.5], ["Co", "4i", 0.3322, 0, 0.1625], ["Ir", "4i", 0.3375, 0, 0.6769]], "relaxed_in": "r²SCAN", "starting_structure": "a calculated one from the Alexandria database"}, "ground_state": {"method": "r²SCAN", "program": "dft", "energy_above_hull_meV_per_atom": 51, "magnetic_order": "ferromagnetic"}, "notes_on_the_results": {"notes": ["By Löwdin's projections in the DFT code, Ir's d orbitals hold 8.12 electrons, and dxy + dx²−y² − (dxz + dyz)/2 − dz² is −0.06, with z along the axis of Vzz. These counts move charge from anions to cations, so they compare only between sites with like neighbours, and to about 0.03 electron. A positive imbalance makes Vzz more positive, but uneven p orbitals, which aren't counted, often outweigh it.", "The gradient at Ir is less sure than the known error says.", "At Co1, Co2 and Co3, a coarser mesh of k-points may change the gradient by up to a quarter, or by 0.04 × 10²¹ V/m² where it is small.", "Where the asymmetry is near 1, Vzz's sign and axis say little.", "The remaining notes are on the crystal's structure and ground state.", "Another structure of this formula, one from Alexandria in space group Cm, lies 30 meV per atom below the crystal."]}, "run_times": {"this_property": ["r²SCAN single point with electric field gradients (6 atoms, 6,084 k-points, spin-polarised): 92 s on 16 vCPUs (Intel Xeon).", "r²SCAN single point with electric field gradients on a coarser k-mesh as a check (6 atoms, 2,304 k-points, spin-polarised): 75 s on 16 vCPUs (Intel Xeon).", "r²SCAN single point (6 atoms, 1,280 k-points, spin-polarised): 56 s on 16 vCPUs (AMD EPYC).", "Together these used 59 vCPU-minutes."]}}